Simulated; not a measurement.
{"formula": "KTlIn2Cl8", "space_group": "I-4", "property": "Bader charges", "method": {"name": "r²SCAN+rVV10, with Bader's analysis of the density", "program": "our DFT code", "known_error": "In our tests on over 100 crystals, our DFT code's and VASP's mean charges of an element differed by 0.01 e in the median, and by about 0.3 e at most, in perchlorates, where our DFT code's match a calculation with all the electrons."}, "notes": ["A Bader charge is not an oxidation state: in a salt it's usually smaller, and in an alloy it also counts how the atoms share the space.", "Our own script averages the atoms' charges, and gives any maximum of the density on a bond between two like atoms of a non-metal or metalloid to those atoms.", "The values leave out spin–orbit coupling.", "The remaining notes are on the crystal's structure and ground state.", "Without spin–orbit coupling, the gap in r²SCAN+rVV10 of a halide of Tl or Pb is typically about 10% too narrow."], "values": {"mean_charges_e": {"K": 0.88, "Tl": 0.79, "In": 1.7, "Cl": -0.63}, "mean_basin_volumes_Å3": {"K": 20.8, "Tl": 29.9, "In": 16.0, "Cl": 33.1}}, "structure": {"cell": {"a": 6.866, "c": 15.023}, "sites": [["K", "2a", 0, 0, 0], ["Tl", "2c", 0, 0.5, 0.25], ["In", "2b", 0, 0, 0.5], ["In", "2d", 0, 0.5, 0.75], ["Cl", "8g", 0.1607, 0.2584, 0.8374], ["Cl", "8g", 0.1652, 0.7584, 0.4144]], "relaxed_in": "r²SCAN+rVV10", "starting_structure": "a calculated one from the Alexandria database"}, "ground_state": {"method": "r²SCAN+rVV10", "program": "our DFT code", "energy_above_hull_meV_per_atom": 29, "magnetic_order": "none"}, "run_times": {"this_property": ["Our DFT code, r²SCAN+rVV10 single point with Bader charges (12 atoms, 128 k-points): 56 s on 4 vCPUs (Intel Xeon)."]}}